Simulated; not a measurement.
{"material": "amorphous Si₀.₆Al₀.₄O₁.₅₄N₀.₁₇ on GaN", "family": "amorphous insulators on GaN and silicon carbide", "design": {"channel": "GaN", "host": "Si", "guest": "Al", "share": 0.4, "nitrogen": 0.1}, "what": "one periodic stack of amorphous Si₀.₆Al₀.₄O₁.₅₄N₀.₁₇ and GaN(0001), with two interfaces", "formula": "Al19Ga120H18N129O80Si28", "method": "Quenched from the melt with the learned potential PET-MAD, and partly relaxed in r²SCAN with the channel's inner planes held. The barriers use this stack's line-up, HSE06 edges for the channel, and dielectric-dependent PBE0 edges for the vibrating glass. The channel is two mirrored halves, whose backs are capped with hydrogen and face each other across a gap.", "check_against_measurements": {"summary": "Barriers for holes were compared with 18 photoemission values from three groups, mostly of simple oxides on GaN. A change of insulator within one group's values was 0.63 eV off, against 1.03 eV for predicting no change, but among the metal oxides alone it was hardly better than predicting no change. Barriers for electrons failed the same check (1.6 eV off, no better than no change), and oxynitrides, the interface's own dipole and the other properties are unchecked.", "properties": {"barrier for holes": {"bar": "missed, with an error in a change of 0.63 eV, where 0.5 was allowed and predicting no change gives 1.03", "least_change_taken_as_resolved": "0.65 eV"}}, "failed": {"barrier for electrons": "an error in a change of 1.63 eV, against a bar of 0.50 and 1.60 for predicting no change"}}, "known_limit": "Against 12 measured cases on GaN and SiC, ten of this method's conduction edges were within about 0.8 eV, as often high as low. MgO's was about 3 eV too low, and that of an oxide of Al and Ti 1.5 eV too high. So a change in the barrier for electrons between insulators was no better than predicting none.", "caveats": ["By our own rule, a cell is partly crystallised if its cations' strongest Bragg peak is over half a perfect crystal's. Glassy ones have 0.15 to 0.4 of it, and some lie between.", "The hybrid's gaps of these glasses can miss those of real films by about 2 eV either way. Silica's is 9.9 eV against a measured 8.9 (Afanas'ev and Stesmans, 2000), and MgO's barriers on GaN are 2.3 eV for holes and 0.1 for electrons, against a measured 1.2 and 2.8 (Supardan and colleagues, 2019)."], "against_photoemission": "This very pair wasn't compared. In the check's SiO₂ on GaN, the barrier for holes is within 0.1 eV of the median of 2 series of measurements (whose values span 1.2 eV). Nitrogen moves the valence edge, and this design may miss by another amount.", "quench_ps": 13.8, "partly_crystallised": false, "strongest_bragg_peak_of_the_cations": 0.297, "barriers_ev": {"electrons": 4.656, "holes": 0.044}, "r2scan_gap_at_one_k_point_ev": 0.08, "largest_force_left_ev_angstrom": 0.102, "structure_from_learned_potential": {"lattice_angstrom": [[9.567, 5.524, 0.0], [-9.567, 5.524, 0.0], [0.0, 0.0, 47.172]], "sites_fractional": [["Ga", 0.0016, 0.506, 0.5925], ["Ga", 0.1685, 0.8374, 0.5908], ["Ga", 0.9967, 0.0045, 0.5962], ["Ga", 0.1622, 0.3399, 0.5936], ["Ga", 0.3418, 0.6703, 0.5935], ["Ga", 0.3324, 0.1717, 0.5942], ["Ga", 0.5038, 0.505, 0.5911], ["Ga", 0.6714, 0.8383, 0.5969], ["Ga", 0.5072, 0.0043, 0.5959], ["Ga", 0.6657, 0.3375, 0.5941], ["Ga", 0.8331, 0.6659, 0.5965], ["Ga", 0.8375, 0.1772, 0.5919], ["N", 0.1728, 0.6727, 0.5817], ["N", 0.337, 0.0032, 0.5826], ["N", 0.1634, 0.1697, 0.582], ["N", 0.334, 0.5005, 0.58], ["N", 0.5068, 0.8407, 0.5811], ["N", 0.4995, 0.3349, 0.5805], ["N", 0.6743, 0.674, 0.5806], ["N", 0.8326, 0.0057, 0.5814], ["N", 0.6656, 0.1715, 0.5809], ["N", 0.8331, 0.5027, 0.5807], ["N", 0.0002, 0.8355, 0.583], ["N", 0.0005, 0.3416, 0.5782], ["Ga", 0.1678, 0.6666, 0.5391], ["Ga", 0.3354, 0.0013, 0.5396], ["Ga", 0.1656, 0.167, 0.5401], ["Ga", 0.333, 0.4996, 0.539], ["Ga", 0.5022, 0.835, 0.5399], ["Ga", 0.5003, 0.3335, 0.5391], ["Ga", 0.6685, 0.6688, 0.5395], ["Ga", 0.8324, 0.9999, 0.5399], ["Ga", 0.6663, 0.1672, 0.5395], ["Ga", 0.8328, 0.5002, 0.5395], ["Ga", 0.9984, 0.8333, 0.5399], ["Ga", 0.0001, 0.334, 0.5381], ["N", 0.0, 0.5, 0.5262], ["N", 0.1667, 0.8333, 0.5262], ["N", 0.0, 0.0, 0.5262], ["N", 0.1667, 0.3333, 0.5262], ["N", 0.3333, 0.6667, 0.5262], ["N", 0.3333, 0.1667, 0.5262], ["N", 0.5, 0.5, 0.5262], ["N", 0.6667, 0.8333, 0.5262], ["N", 0.5, 0.0, 0.5262], ["N", 0.6667, 0.3333, 0.5262], ["N", 0.8333, 0.6667, 0.5262], ["N", 0.8333, 0.1667, 0.5262], ["Ga", 0.0, 0.5, 0.4847], ["Ga", 0.1667, 0.8333, 0.4847], ["Ga", 0.0, 0.0, 0.4847], ["Ga", 0.1667, 0.3333, 0.4847], ["Ga", 0.3333, 0.6667, 0.4847], ["Ga", 0.3333, 0.1667, 0.4847], ["Ga", 0.5, 0.5, 0.4847], ["Ga", 0.6667, 0.8333, 0.4847], ["Ga", 0.5, 0.0, 0.4847], ["Ga", 0.6667, 0.3333, 0.4847], ["Ga", 0.8333, 0.6667, 0.4847], ["Ga", 0.8333, 0.1667, 0.4847], ["N", 0.1667, 0.6667, 0.4711], ["N", 0.3333, 1.0, 0.4711], ["N", 0.1667, 0.1667, 0.4711], ["N", 0.3333, 0.5, 0.4711], ["N", 0.5, 0.8333, 0.4711], ["N", 0.5, 0.3333, 0.4711], ["N", 0.6667, 0.6667, 0.4711], ["N", 0.8333, 1.0, 0.4711], ["N", 0.6667, 0.1667, 0.4711], ["N", 0.8333, 0.5, 0.4711], ["N", 0.0, 0.8333, 0.4711], ["N", 1.0, 0.3333, 0.4711], ["Ga", 0.1667, 0.6667, 0.4296], ["Ga", 0.3333, 1.0, 0.4296], ["Ga", 0.1667, 0.1667, 0.4296], ["Ga", 0.3333, 0.5, 0.4296], ["Ga", 0.5, 0.8333, 0.4296], ["Ga", 0.5, 0.3333, 0.4296], ["Ga", 0.6667, 0.6667, 0.4296], ["Ga", 0.8333, 1.0, 0.4296], ["Ga", 0.6667, 0.1667, 0.4296], ["Ga", 0.8333, 0.5, 0.4296], ["Ga", 0.0, 0.8333, 0.4296], ["Ga", 1.0, 0.3333, 0.4296], ["N", 0.0, 0.5, 0.4161], ["N", 0.1667, 0.8333, 0.4161], ["N", 0.0, 0.0, 0.4161], ["N", 0.1667, 0.3333, 0.4161], ["N", 0.3333, 0.6667, 0.4161], ["N", 0.3333, 0.1667, 0.4161], ["N", 0.5, 0.5, 0.4161], ["N", 0.6667, 0.8333, 0.4161], ["N", 0.5, 0.0, 0.4161], ["N", 0.6667, 0.3333, 0.4161], ["N", 0.8333, 0.6667, 0.4161], ["N", 0.8333, 0.1667, 0.4161], ["Ga", 0.0, 0.5, 0.3746], ["Ga", 0.1667, 0.8333, 0.3746], ["Ga", 0.0, 0.0, 0.3746], ["Ga", 0.1667, 0.3333, 0.3746], ["Ga", 0.3333, 0.6667, 0.3746], ["Ga", 0.3333, 0.1667, 0.3746], ["Ga", 0.5, 0.5, 0.3746], ["Ga", 0.6667, 0.8333, 0.3746], ["Ga", 0.5, 0.0, 0.3746], ["Ga", 0.6667, 0.3333, 0.3746], ["Ga", 0.8333, 0.6667, 0.3746], ["Ga", 0.8333, 0.1667, 0.3746], ["N", 0.1667, 0.6667, 0.361], ["N", 0.3333, 1.0, 0.361], ["N", 0.1667, 0.1667, 0.361], ["N", 0.3333, 0.5, 0.361], ["N", 0.5, 0.8333, 0.361], ["N", 0.5, 0.3333, 0.361], ["N", 0.6667, 0.6667, 0.361], ["N", 0.8333, 1.0, 0.361], ["N", 0.6667, 0.1667, 0.361], ["N", 0.8333, 0.5, 0.361], ["N", 0.0, 0.8333, 0.361], ["N", 1.0, 0.3333, 0.361], ["H", 0.3333, 1.0, 0.3394], ["H", 0.1667, 0.1667, 0.3394], ["H", 0.3333, 0.5, 0.3394], ["H", 0.5, 0.8333, 0.3394], ["H", 0.6667, 0.6667, 0.3394], ["H", 0.6667, 0.1667, 0.3394], ["H", 0.8333, 0.5, 0.3394], ["H", 0.0, 0.8333, 0.3394], ["H", 1.0, 0.3333, 0.3394], ["Ga", 0.0069, 0.5014, 0.9995], ["Ga", 0.1573, 0.8253, 0.9987], ["Ga", 0.0058, 0.9962, 0.0018], ["Ga", 0.1704, 0.3358, 0.0034], ["Ga", 0.3331, 0.6713, 0.0005], ["Ga", 0.3279, 0.1619, 0.002], ["Ga", 0.4998, 0.4978, 0.0004], ["Ga", 0.6695, 0.8321, 0.999], ["Ga", 0.506, 0.0011, 0.0004], ["Ga", 0.6671, 0.326, 0.9989], ["Ga", 0.8228, 0.65, 0.9987], ["Ga", 0.8434, 0.1718, 0.0024], ["N", 0.1695, 0.6691, 0.0147], ["N", 0.3326, 0.9964, 0.0112], ["N", 0.1691, 0.1698, 0.0153], ["N", 0.3369, 0.5057, 0.0131], ["N", 0.5042, 0.834, 0.0129], ["N", 0.4978, 0.3294, 0.0134], ["N", 0.664, 0.6653, 0.0132], ["N", 0.8368, 0.9975, 0.0123], ["N", 0.6709, 0.1638, 0.0141], ["N", 0.8349, 0.4914, 0.0131], ["N", 0.9892, 0.8197, 0.014], ["N", 0.0077, 0.3384, 0.0161], ["Ga", 0.1665, 0.6666, 0.0553], ["Ga", 0.3328, 0.9986, 0.0547], ["Ga", 0.167, 0.1671, 0.0564], ["Ga", 0.3345, 0.5016, 0.0553], ["Ga", 0.5009, 0.8333, 0.0549], ["Ga", 0.5004, 0.3332, 0.0551], ["Ga", 0.6672, 0.667, 0.0548], ["Ga", 0.8335, 0.9992, 0.0549], ["Ga", 0.6673, 0.1672, 0.0553], ["Ga", 0.8341, 0.4991, 0.0545], ["Ga", 0.9981, 0.8301, 0.0549], ["Ga", 0.001, 0.3351, 0.0564], ["N", 0.0, 0.5, 0.0686], ["N", 0.1667, 0.8333, 0.0686], ["N", 0.0, 0.0, 0.0686], ["N", 0.1667, 0.3333, 0.0686], ["N", 0.3333, 0.6667, 0.0686], ["N", 0.3333, 0.1667, 0.0686], ["N", 0.5, 0.5, 0.0686], ["N", 0.6667, 0.8333, 0.0686], ["N", 0.5, 0.0, 0.0686], ["N", 0.6667, 0.3333, 0.0686], ["N", 0.8333, 0.6667, 0.0686], ["N", 0.8333, 0.1667, 0.0686], ["Ga", 0.0, 0.5, 0.1101], ["Ga", 0.1667, 0.8333, 0.1101], ["Ga", 0.0, 0.0, 0.1101], ["Ga", 0.1667, 0.3333, 0.1101], ["Ga", 0.3333, 0.6667, 0.1101], ["Ga", 0.3333, 0.1667, 0.1101], ["Ga", 0.5, 0.5, 0.1101], ["Ga", 0.6667, 0.8333, 0.1101], ["Ga", 0.5, 0.0, 0.1101], ["Ga", 0.6667, 0.3333, 0.1101], ["Ga", 0.8333, 0.6667, 0.1101], ["Ga", 0.8333, 0.1667, 0.1101], ["N", 0.1667, 0.6667, 0.1237], ["N", 0.3333, 1.0, 0.1237], ["N", 0.1667, 0.1667, 0.1237], ["N", 0.3333, 0.5, 0.1237], ["N", 0.5, 0.8333, 0.1237], ["N", 0.5, 0.3333, 0.1237], ["N", 0.6667, 0.6667, 0.1237], ["N", 0.8333, 1.0, 0.1237], ["N", 0.6667, 0.1667, 0.1237], ["N", 0.8333, 0.5, 0.1237], ["N", 0.0, 0.8333, 0.1237], ["N", 1.0, 0.3333, 0.1237], ["Ga", 0.1667, 0.6667, 0.1652], ["Ga", 0.3333, 1.0, 0.1652], ["Ga", 0.1667, 0.1667, 0.1652], ["Ga", 0.3333, 0.5, 0.1652], ["Ga", 0.5, 0.8333, 0.1652], ["Ga", 0.5, 0.3333, 0.1652], ["Ga", 0.6667, 0.6667, 0.1652], ["Ga", 0.8333, 1.0, 0.1652], ["Ga", 0.6667, 0.1667, 0.1652], ["Ga", 0.8333, 0.5, 0.1652], ["Ga", 0.0, 0.8333, 0.1652], ["Ga", 1.0, 0.3333, 0.1652], ["N", 0.0, 0.5, 0.1787], ["N", 0.1667, 0.8333, 0.1787], ["N", 0.0, 0.0, 0.1787], ["N", 0.1667, 0.3333, 0.1787], ["N", 0.3333, 0.6667, 0.1787], ["N", 0.3333, 0.1667, 0.1787], ["N", 0.5, 0.5, 0.1787], ["N", 0.6667, 0.8333, 0.1787], ["N", 0.5, 0.0, 0.1787], ["N", 0.6667, 0.3333, 0.1787], ["N", 0.8333, 0.6667, 0.1787], ["N", 0.8333, 0.1667, 0.1787], ["Ga", 0.0, 0.5, 0.2202], ["Ga", 0.1667, 0.8333, 0.2202], ["Ga", 0.0, 0.0, 0.2202], ["Ga", 0.1667, 0.3333, 0.2202], ["Ga", 0.3333, 0.6667, 0.2202], ["Ga", 0.3333, 0.1667, 0.2202], ["Ga", 0.5, 0.5, 0.2202], ["Ga", 0.6667, 0.8333, 0.2202], ["Ga", 0.5, 0.0, 0.2202], ["Ga", 0.6667, 0.3333, 0.2202], ["Ga", 0.8333, 0.6667, 0.2202], ["Ga", 0.8333, 0.1667, 0.2202], ["N", 0.1667, 0.6667, 0.2338], ["N", 0.3333, 1.0, 0.2338], ["N", 0.1667, 0.1667, 0.2338], ["N", 0.3333, 0.5, 0.2338], ["N", 0.5, 0.8333, 0.2338], ["N", 0.5, 0.3333, 0.2338], ["N", 0.6667, 0.6667, 0.2338], ["N", 0.8333, 1.0, 0.2338], ["N", 0.6667, 0.1667, 0.2338], ["N", 0.8333, 0.5, 0.2338], ["N", 0.0, 0.8333, 0.2338], ["N", 1.0, 0.3333, 0.2338], ["H", 0.3333, 1.0, 0.2554], ["H", 0.1667, 0.1667, 0.2554], ["H", 0.3333, 0.5, 0.2554], ["H", 0.5, 0.8333, 0.2554], ["H", 0.6667, 0.6667, 0.2554], ["H", 0.6667, 0.1667, 0.2554], ["H", 0.8333, 0.5, 0.2554], ["H", 0.0, 0.8333, 0.2554], ["H", 1.0, 0.3333, 0.2554], ["Si", 0.6274, 0.4403, 0.9455], ["Al", 0.3269, 0.0629, 0.7819], ["N", 0.3895, 0.6372, 0.865], ["O", 0.1083, 0.4766, 0.7305], ["O", 0.4323, 0.5692, 0.6726], ["O", 0.3589, 0.9664, 0.674], ["Al", 0.0423, 0.1087, 0.6857], ["Si", 0.7615, 0.7159, 0.7016], ["O", 0.9417, 0.0552, 0.8384], ["O", 0.651, 0.8255, 0.9576], ["O", 0.1128, 0.7455, 0.8078], ["O", 0.3197, 0.9885, 0.8136], ["O", 0.1792, 0.0468, 0.6781], ["O", 0.3887, 0.6765, 0.6303], ["Si", 0.0359, 0.6151, 0.7864], ["O", 0.7379, 0.5698, 0.9646], ["Al", 0.4896, 0.4585, 0.7018], ["Si", 0.1709, 0.6679, 0.9457], ["O", 0.9962, 0.3018, 0.9181], ["O", 0.3604, 0.7678, 0.8044], ["O", 0.6711, 0.7772, 0.7164], ["Al", 0.671, 0.6855, 0.8224], ["Si", 0.1945, 0.9039, 0.6789], ["O", 0.5558, 0.7974, 0.7606], ["N", 0.1199, 0.7794, 0.9596], ["O", 0.0881, 0.2647, 0.7688], ["O", 0.3945, 0.4011, 0.857], ["O", 0.5911, 0.4251, 0.9139], ["O", 0.4686, 0.4587, 0.9609], ["O", 0.1852, 0.3432, 0.9609], ["O", 0.5785, 0.2367, 0.7418], ["O", 0.4944, 0.61, 0.8109], ["O", 0.19, 0.2572, 0.6666], ["N", 0.7705, 0.8473, 0.8015], ["Al", 0.3116, 0.7295, 0.8834], ["O", 0.324, 0.1842, 0.8885], ["Al", 0.6558, 0.4956, 0.6504], ["O", 0.5297, 0.8615, 0.682], ["O", 0.438, 0.3079, 0.6792], ["O", 0.8724, 0.5305, 0.7928], ["Si", 0.9794, 0.1833, 0.7429], ["O", 0.3765, 0.9896, 0.7545], ["Si", 0.7738, 0.8533, 0.9312], ["O", 0.1005, 0.4397, 0.6761], ["Si", 0.5167, 0.329, 0.7579], ["O", 0.0041, 0.3253, 0.8381], ["O", 0.8703, 0.7203, 0.7258], ["O", 0.127, 0.3761, 0.6294], ["Al", 0.27, 0.3409, 0.7785], ["O", 0.4829, 0.8254, 0.9056], ["O", 0.1945, 0.6742, 0.9124], ["O", 0.8407, 0.0181, 0.9249], ["O", 0.5353, 0.531, 0.6301], ["N", 0.6719, 0.8123, 0.6375], ["Si", 0.8254, 0.9183, 0.6558], ["O", 0.8653, 0.3554, 0.6714], ["O", 0.7085, 0.0493, 0.8265], ["Al", 0.735, 0.8826, 0.767], ["Al", 0.7552, 0.0961, 0.7035], ["Al", 0.5649, 0.749, 0.8815], ["O", 0.7121, 0.5574, 0.8298], ["O", 0.89, 0.2466, 0.7223], ["Al", 0.966, 0.6279, 0.6574], ["O", 0.31, 0.3971, 0.9113], ["O", 0.6858, 0.8146, 0.8513], ["Si", 0.2927, 0.3088, 0.8813], ["Si", 0.7298, 0.1788, 0.8059], ["O", 0.3552, 0.6921, 0.722], ["Si", 0.9972, 0.3791, 0.6468], ["Al", 0.98, 0.4206, 0.7045], ["Si", 0.5139, 0.6648, 0.6452], ["O", 0.9046, 0.2176, 0.9663], ["O", 0.0487, 0.6729, 0.7533], ["Al", 0.3586, 0.509, 0.8365], ["O", 0.4431, 0.0829, 0.9216], ["Si", 0.325, 0.356, 0.9428], ["O", 0.854, 0.2422, 0.6291], ["Al", 0.4288, 0.6835, 0.7854], ["Si", 0.0675, 0.8898, 0.946], ["Si", 0.8482, 0.157, 0.9112], ["Si", 0.0338, 0.3469, 0.9506], ["Si", 0.5866, 0.1507, 0.94], ["O", 0.1102, 0.7962, 0.6534], ["N", 0.857, 0.056, 0.6775], ["O", 0.6369, 0.13, 0.6812], ["O", 0.6538, 0.3415, 0.6346], ["Si", 0.726, 0.4483, 0.8093], ["O", 0.6107, 0.4099, 0.7848], ["O", 0.6082, 0.0929, 0.7822], ["O", 0.1059, 0.0098, 0.97], ["N", 0.6658, 0.5612, 0.6854], ["Si", 0.2719, 0.8266, 0.8213], ["O", 0.7122, 0.1666, 0.9204], ["Al", 0.7134, 0.234, 0.6508], ["O", 0.1033, 0.5188, 0.7889], ["O", 0.5559, 0.0381, 0.6347], ["Si", 0.0076, 0.7047, 0.7233], ["O", 0.2329, 0.3891, 0.8115], ["O", 0.8684, 0.8261, 0.6772], ["O", 0.6815, 0.7523, 0.9068], ["O", 0.1288, 0.2365, 0.8737], ["O", 0.8533, 0.1465, 0.8778], ["O", 0.1383, 0.8432, 0.7097], ["O", 0.8734, 0.245, 0.7889], ["O", 0.3181, 0.206, 0.9449], ["Si", 0.3002, 0.1989, 0.663], ["O", 0.5449, 0.0061, 0.9603], ["Si", 0.9878, 0.1989, 0.8566], ["Al", 0.502, 0.8407, 0.9426], ["O", 0.3271, 0.1618, 0.6323], ["Si", 0.7808, 0.9516, 0.829], ["N", 0.3488, 0.2311, 0.7717], ["O", 0.0757, 0.1632, 0.7199], ["O", 0.3073, 0.434, 0.7118], ["O", 0.8993, 0.8268, 0.9413], ["O", 0.8474, 0.0302, 0.7487], ["Si", 0.2717, 0.5345, 0.7326], ["Al", 0.5312, 0.8144, 0.7208], ["Al", 0.2552, 0.4362, 0.676], ["O", 0.3335, 0.5214, 0.7635], ["O", 0.6055, 0.0091, 0.7282], ["O", 0.2747, 0.8075, 0.8553], ["O", 0.8274, 0.6198, 0.6356], ["O", 0.5263, 0.4434, 0.7363], ["O", 0.0075, 0.5248, 0.6329], ["N", 0.6195, 0.2906, 0.9604], ["N", 0.0653, 0.5061, 0.9608], ["Al", 0.048, 0.3522, 0.8018], ["O", 0.9724, 0.5866, 0.6969], ["O", 0.7056, 0.2988, 0.8212], ["Si", 0.5085, 0.9799, 0.668], ["Si", 0.3128, 0.1076, 0.9174], ["Si", 0.543, 0.0796, 0.7512], ["O", 0.9596, 0.988, 0.6339], ["O", 0.3383, 0.7188, 0.9602], ["O", 0.1619, 0.9653, 0.9183]]}, "structure_after_r2scan": {"lattice_angstrom": [[9.567, 5.524, 0.0], [-9.567, 5.524, 0.0], [0.0, 0.0, 47.172]], "sites_fractional": [["Ga", 0.0003, 0.5053, 0.593], ["Ga", 0.1675, 0.8367, 0.5916], ["Ga", 0.9948, 0.0029, 0.5972], ["Ga", 0.1608, 0.3393, 0.5945], ["Ga", 0.3403, 0.6696, 0.5938], ["Ga", 0.3304, 0.17, 0.5952], ["Ga", 0.5018, 0.504, 0.5918], ["Ga", 0.6696, 0.8364, 0.5976], ["Ga", 0.5053, 0.0021, 0.5964], ["Ga", 0.6636, 0.3359, 0.595], ["Ga", 0.831, 0.6641, 0.5976], ["Ga", 0.8355, 0.1757, 0.5926], ["N", 0.1714, 0.6719, 0.5817], ["N", 0.336, 0.0027, 0.5827], ["N", 0.1617, 0.1688, 0.5825], ["N", 0.3323, 0.4994, 0.5803], ["N", 0.5058, 0.8396, 0.5811], ["N", 0.4976, 0.3337, 0.581], ["N", 0.6728, 0.6723, 0.5809], ["N", 0.8311, 0.0046, 0.5818], ["N", 0.6641, 0.1705, 0.5813], ["N", 0.8314, 0.5015, 0.5812], ["N", 0.9983, 0.834, 0.5834], ["N", 0.999, 0.3406, 0.5787], ["Ga", 0.1677, 0.6667, 0.5393], ["Ga", 0.3353, 0.0012, 0.54], ["Ga", 0.1653, 0.167, 0.5406], ["Ga", 0.3327, 0.4993, 0.5393], ["Ga", 0.5022, 0.8351, 0.5401], ["Ga", 0.5, 0.3333, 0.5396], ["Ga", 0.6686, 0.6687, 0.54], ["Ga", 0.8322, 0.9998, 0.5403], ["Ga", 0.6661, 0.1672, 0.5399], ["Ga", 0.8324, 0.5001, 0.5399], ["Ga", 0.998, 0.833, 0.5403], ["Ga", 0.0, 0.3339, 0.5386], ["N", 0.0, 0.5, 0.5262], ["N", 0.1667, 0.8333, 0.5262], ["N", 0.0, 0.0, 0.5262], ["N", 0.1667, 0.3333, 0.5262], ["N", 0.3333, 0.6667, 0.5262], ["N", 0.3333, 0.1667, 0.5262], ["N", 0.5, 0.5, 0.5262], ["N", 0.6667, 0.8333, 0.5262], ["N", 0.5, 0.0, 0.5262], ["N", 0.6667, 0.3333, 0.5262], ["N", 0.8333, 0.6667, 0.5262], ["N", 0.8333, 0.1667, 0.5262], ["Ga", 0.0, 0.5, 0.4847], ["Ga", 0.1667, 0.8333, 0.4847], ["Ga", 0.0, 0.0, 0.4847], ["Ga", 0.1667, 0.3333, 0.4847], ["Ga", 0.3333, 0.6667, 0.4847], ["Ga", 0.3333, 0.1667, 0.4847], ["Ga", 0.5, 0.5, 0.4847], ["Ga", 0.6667, 0.8333, 0.4847], ["Ga", 0.5, 0.0, 0.4847], ["Ga", 0.6667, 0.3333, 0.4847], ["Ga", 0.8333, 0.6667, 0.4847], ["Ga", 0.8333, 0.1667, 0.4847], ["N", 0.1667, 0.6667, 0.4711], ["N", 0.3333, 1.0, 0.4711], ["N", 0.1667, 0.1667, 0.4711], ["N", 0.3333, 0.5, 0.4711], ["N", 0.5, 0.8333, 0.4711], ["N", 0.5, 0.3333, 0.4711], ["N", 0.6667, 0.6667, 0.4711], ["N", 0.8333, 1.0, 0.4711], ["N", 0.6667, 0.1667, 0.4711], ["N", 0.8333, 0.5, 0.4711], ["N", 0.0, 0.8333, 0.4711], ["N", 1.0, 0.3333, 0.4711], ["Ga", 0.1667, 0.6667, 0.4296], ["Ga", 0.3333, 1.0, 0.4296], ["Ga", 0.1667, 0.1667, 0.4296], ["Ga", 0.3333, 0.5, 0.4296], ["Ga", 0.5, 0.8333, 0.4296], ["Ga", 0.5, 0.3333, 0.4296], ["Ga", 0.6667, 0.6667, 0.4296], ["Ga", 0.8333, 1.0, 0.4296], ["Ga", 0.6667, 0.1667, 0.4296], ["Ga", 0.8333, 0.5, 0.4296], ["Ga", 0.0, 0.8333, 0.4296], ["Ga", 1.0, 0.3333, 0.4296], ["N", 0.0, 0.5, 0.4161], ["N", 0.1667, 0.8333, 0.4161], ["N", 0.0, 0.0, 0.4161], ["N", 0.1667, 0.3333, 0.4161], ["N", 0.3333, 0.6667, 0.4161], ["N", 0.3333, 0.1667, 0.4161], ["N", 0.5, 0.5, 0.4161], ["N", 0.6667, 0.8333, 0.4161], ["N", 0.5, 0.0, 0.4161], ["N", 0.6667, 0.3333, 0.4161], ["N", 0.8333, 0.6667, 0.4161], ["N", 0.8333, 0.1667, 0.4161], ["Ga", 0.0, 0.5, 0.3746], ["Ga", 0.1667, 0.8333, 0.3746], ["Ga", 0.0, 0.0, 0.3746], ["Ga", 0.1667, 0.3333, 0.3746], ["Ga", 0.3333, 0.6667, 0.3746], ["Ga", 0.3333, 0.1667, 0.3746], ["Ga", 0.5, 0.5, 0.3746], ["Ga", 0.6667, 0.8333, 0.3746], ["Ga", 0.5, 0.0, 0.3746], ["Ga", 0.6667, 0.3333, 0.3746], ["Ga", 0.8333, 0.6667, 0.3746], ["Ga", 0.8333, 0.1667, 0.3746], ["N", 0.1667, 0.6667, 0.361], ["N", 0.3333, 1.0, 0.361], ["N", 0.1667, 0.1667, 0.361], ["N", 0.3333, 0.5, 0.361], ["N", 0.5, 0.8333, 0.361], ["N", 0.5, 0.3333, 0.361], ["N", 0.6667, 0.6667, 0.361], ["N", 0.8333, 1.0, 0.361], ["N", 0.6667, 0.1667, 0.361], ["N", 0.8333, 0.5, 0.361], ["N", 0.0, 0.8333, 0.361], ["N", 1.0, 0.3333, 0.361], ["H", 0.3333, 1.0, 0.3394], ["H", 0.1667, 0.1667, 0.3394], ["H", 0.3333, 0.5, 0.3394], ["H", 0.5, 0.8333, 0.3394], ["H", 0.6667, 0.6667, 0.3394], ["H", 0.6667, 0.1667, 0.3394], ["H", 0.8333, 0.5, 0.3394], ["H", 0.0, 0.8333, 0.3394], ["H", 1.0, 0.3333, 0.3394], ["Ga", 0.0056, 0.4976, 0.999], ["Ga", 0.1535, 0.8211, 0.9984], ["Ga", 0.0023, 0.9928, 0.0013], ["Ga", 0.1682, 0.3324, 0.0024], ["Ga", 0.3308, 0.6688, 1.0], ["Ga", 0.331, 0.1626, 0.0014], ["Ga", 0.4991, 0.4955, 0.9996], ["Ga", 0.6663, 0.8292, 0.9982], ["Ga", 0.5039, 0.9985, 0.9998], ["Ga", 0.6652, 0.3234, 0.9982], ["Ga", 0.8197, 0.6462, 0.9984], ["Ga", 0.8402, 0.1687, 0.0023], ["N", 0.1674, 0.6658, 0.0145], ["N", 0.3303, 0.994, 0.011], ["N", 0.1686, 0.1664, 0.0145], ["N", 0.3351, 0.5027, 0.0126], ["N", 0.502, 0.8315, 0.0128], ["N", 0.4984, 0.3291, 0.0136], ["N", 0.6621, 0.6638, 0.013], ["N", 0.8337, 0.9946, 0.0123], ["N", 0.6683, 0.1612, 0.0141], ["N", 0.834, 0.4887, 0.0128], ["N", 0.9872, 0.8173, 0.014], ["N", 0.0065, 0.3351, 0.0159], ["Ga", 0.1662, 0.6662, 0.0551], ["Ga", 0.3325, 0.9984, 0.0544], ["Ga", 0.167, 0.167, 0.0558], ["Ga", 0.3341, 0.5012, 0.0548], ["Ga", 0.5006, 0.833, 0.0546], ["Ga", 0.5005, 0.3333, 0.055], ["Ga", 0.6668, 0.6668, 0.0546], ["Ga", 0.8329, 0.9986, 0.0546], ["Ga", 0.6669, 0.1668, 0.0551], ["Ga", 0.834, 0.4986, 0.0542], ["Ga", 0.9977, 0.8298, 0.0548], ["Ga", 0.0011, 0.3348, 0.0561], ["N", 0.0, 0.5, 0.0686], ["N", 0.1667, 0.8333, 0.0686], ["N", 0.0, 0.0, 0.0686], ["N", 0.1667, 0.3333, 0.0686], ["N", 0.3333, 0.6667, 0.0686], ["N", 0.3333, 0.1667, 0.0686], ["N", 0.5, 0.5, 0.0686], ["N", 0.6667, 0.8333, 0.0686], ["N", 0.5, 0.0, 0.0686], ["N", 0.6667, 0.3333, 0.0686], ["N", 0.8333, 0.6667, 0.0686], ["N", 0.8333, 0.1667, 0.0686], ["Ga", 0.0, 0.5, 0.1101], ["Ga", 0.1667, 0.8333, 0.1101], ["Ga", 0.0, 0.0, 0.1101], ["Ga", 0.1667, 0.3333, 0.1101], ["Ga", 0.3333, 0.6667, 0.1101], ["Ga", 0.3333, 0.1667, 0.1101], ["Ga", 0.5, 0.5, 0.1101], ["Ga", 0.6667, 0.8333, 0.1101], ["Ga", 0.5, 0.0, 0.1101], ["Ga", 0.6667, 0.3333, 0.1101], ["Ga", 0.8333, 0.6667, 0.1101], ["Ga", 0.8333, 0.1667, 0.1101], ["N", 0.1667, 0.6667, 0.1237], ["N", 0.3333, 1.0, 0.1237], ["N", 0.1667, 0.1667, 0.1237], ["N", 0.3333, 0.5, 0.1237], ["N", 0.5, 0.8333, 0.1237], ["N", 0.5, 0.3333, 0.1237], ["N", 0.6667, 0.6667, 0.1237], ["N", 0.8333, 1.0, 0.1237], ["N", 0.6667, 0.1667, 0.1237], ["N", 0.8333, 0.5, 0.1237], ["N", 0.0, 0.8333, 0.1237], ["N", 1.0, 0.3333, 0.1237], ["Ga", 0.1667, 0.6667, 0.1652], ["Ga", 0.3333, 1.0, 0.1652], ["Ga", 0.1667, 0.1667, 0.1652], ["Ga", 0.3333, 0.5, 0.1652], ["Ga", 0.5, 0.8333, 0.1652], ["Ga", 0.5, 0.3333, 0.1652], ["Ga", 0.6667, 0.6667, 0.1652], ["Ga", 0.8333, 1.0, 0.1652], ["Ga", 0.6667, 0.1667, 0.1652], ["Ga", 0.8333, 0.5, 0.1652], ["Ga", 0.0, 0.8333, 0.1652], ["Ga", 1.0, 0.3333, 0.1652], ["N", 0.0, 0.5, 0.1787], ["N", 0.1667, 0.8333, 0.1787], ["N", 0.0, 0.0, 0.1787], ["N", 0.1667, 0.3333, 0.1787], ["N", 0.3333, 0.6667, 0.1787], ["N", 0.3333, 0.1667, 0.1787], ["N", 0.5, 0.5, 0.1787], ["N", 0.6667, 0.8333, 0.1787], ["N", 0.5, 0.0, 0.1787], ["N", 0.6667, 0.3333, 0.1787], ["N", 0.8333, 0.6667, 0.1787], ["N", 0.8333, 0.1667, 0.1787], ["Ga", 0.0, 0.5, 0.2202], ["Ga", 0.1667, 0.8333, 0.2202], ["Ga", 0.0, 0.0, 0.2202], ["Ga", 0.1667, 0.3333, 0.2202], ["Ga", 0.3333, 0.6667, 0.2202], ["Ga", 0.3333, 0.1667, 0.2202], ["Ga", 0.5, 0.5, 0.2202], ["Ga", 0.6667, 0.8333, 0.2202], ["Ga", 0.5, 0.0, 0.2202], ["Ga", 0.6667, 0.3333, 0.2202], ["Ga", 0.8333, 0.6667, 0.2202], ["Ga", 0.8333, 0.1667, 0.2202], ["N", 0.1667, 0.6667, 0.2338], ["N", 0.3333, 1.0, 0.2338], ["N", 0.1667, 0.1667, 0.2338], ["N", 0.3333, 0.5, 0.2338], ["N", 0.5, 0.8333, 0.2338], ["N", 0.5, 0.3333, 0.2338], ["N", 0.6667, 0.6667, 0.2338], ["N", 0.8333, 1.0, 0.2338], ["N", 0.6667, 0.1667, 0.2338], ["N", 0.8333, 0.5, 0.2338], ["N", 0.0, 0.8333, 0.2338], ["N", 1.0, 0.3333, 0.2338], ["H", 0.3333, 1.0, 0.2554], ["H", 0.1667, 0.1667, 0.2554], ["H", 0.3333, 0.5, 0.2554], ["H", 0.5, 0.8333, 0.2554], ["H", 0.6667, 0.6667, 0.2554], ["H", 0.6667, 0.1667, 0.2554], ["H", 0.8333, 0.5, 0.2554], ["H", 0.0, 0.8333, 0.2554], ["H", 1.0, 0.3333, 0.2554], ["Si", 0.6116, 0.4265, 0.9457], ["Al", 0.3308, 0.074, 0.7849], ["N", 0.3805, 0.6294, 0.8655], ["O", 0.0967, 0.4699, 0.7314], ["O", 0.4202, 0.5626, 0.6725], ["O", 0.3566, 0.9605, 0.6758], ["Al", 0.0348, 0.105, 0.6877], ["Si", 0.7557, 0.7157, 0.7033], ["O", 0.9278, 0.0392, 0.8355], ["O", 0.6406, 0.8127, 0.9568], ["O", 0.1211, 0.7643, 0.8068], ["O", 0.3285, 0.003, 0.8167], ["O", 0.1763, 0.0418, 0.6802], ["O", 0.3872, 0.6775, 0.6304], ["Si", 0.0367, 0.622, 0.7889], ["O", 0.7183, 0.5527, 0.9663], ["Al", 0.4778, 0.4566, 0.702], ["Si", 0.1637, 0.6616, 0.9452], ["O", 0.9845, 0.2888, 0.9174], ["O", 0.3631, 0.7782, 0.8062], ["O", 0.6717, 0.7811, 0.7212], ["Al", 0.6556, 0.6768, 0.8193], ["Si", 0.1916, 0.8988, 0.6808], ["O", 0.5344, 0.7938, 0.7602], ["N", 0.1078, 0.7693, 0.9598], ["O", 0.0793, 0.2601, 0.7701], ["O", 0.3782, 0.3829, 0.8558], ["O", 0.5772, 0.4148, 0.9141], ["O", 0.4531, 0.441, 0.9608], ["O", 0.1741, 0.3316, 0.9603], ["O", 0.5507, 0.2284, 0.7373], ["O", 0.4774, 0.6021, 0.8101], ["O", 0.18, 0.248, 0.6674], ["N", 0.7557, 0.8339, 0.7969], ["Al", 0.3058, 0.7255, 0.8824], ["O", 0.3104, 0.1683, 0.8881], ["Al", 0.6496, 0.4938, 0.6516], ["O", 0.5261, 0.8531, 0.6821], ["O", 0.4321, 0.3078, 0.6788], ["O", 0.8815, 0.5423, 0.8007], ["Si", 0.9663, 0.1842, 0.7444], ["O", 0.3584, 0.9883, 0.7563], ["Si", 0.7621, 0.8411, 0.9297], ["O", 0.0897, 0.4314, 0.677], ["Si", 0.5134, 0.3327, 0.7568], ["O", 0.9827, 0.3058, 0.8373], ["O", 0.8653, 0.7195, 0.727], ["O", 0.1257, 0.3758, 0.6304], ["Al", 0.2644, 0.3422, 0.7798], ["O", 0.4782, 0.8248, 0.9048], ["O", 0.1902, 0.6697, 0.9122], ["O", 0.832, 0.0085, 0.9256], ["O", 0.5311, 0.5292, 0.6307], ["N", 0.669, 0.8096, 0.638], ["Si", 0.8212, 0.9177, 0.6567], ["O", 0.8592, 0.3627, 0.6711], ["O", 0.7037, 0.0447, 0.8212], ["Al", 0.7171, 0.8616, 0.7613], ["Al", 0.7491, 0.0855, 0.7065], ["Al", 0.5562, 0.7471, 0.8788], ["O", 0.6798, 0.5389, 0.828], ["O", 0.879, 0.2467, 0.7226], ["Al", 0.9617, 0.6223, 0.6586], ["O", 0.2907, 0.3755, 0.9104], ["O", 0.6731, 0.8091, 0.8477], ["Si", 0.276, 0.2901, 0.8797], ["Si", 0.7232, 0.1803, 0.803], ["O", 0.3403, 0.6822, 0.7201], ["Si", 0.992, 0.3778, 0.6473], ["Al", 0.9697, 0.4174, 0.7053], ["Si", 0.5094, 0.6632, 0.6462], ["O", 0.894, 0.214, 0.9661], ["O", 0.0323, 0.6613, 0.755], ["Al", 0.3506, 0.5025, 0.8374], ["O", 0.4314, 0.0698, 0.9217], ["Si", 0.3115, 0.3396, 0.9417], ["O", 0.8501, 0.2408, 0.6298], ["Al", 0.4136, 0.6824, 0.7861], ["Si", 0.0515, 0.8757, 0.9451], ["Si", 0.8376, 0.1436, 0.9102], ["Si", 0.024, 0.3381, 0.9496], ["Si", 0.5773, 0.14, 0.9392], ["O", 0.1062, 0.7913, 0.6553], ["N", 0.8514, 0.054, 0.6784], ["O", 0.6361, 0.1239, 0.6815], ["O", 0.647, 0.3381, 0.6353], ["Si", 0.7206, 0.4439, 0.8089], ["O", 0.6398, 0.4115, 0.7788], ["O", 0.5993, 0.107, 0.7795], ["O", 0.0819, 0.9977, 0.9678], ["N", 0.6545, 0.566, 0.686], ["Si", 0.2749, 0.8384, 0.8226], ["O", 0.7029, 0.1567, 0.9195], ["Al", 0.7095, 0.2325, 0.652], ["O", 0.1052, 0.5262, 0.7916], ["O", 0.549, 0.0324, 0.6352], ["Si", 0.0005, 0.6998, 0.7249], ["O", 0.2208, 0.3864, 0.8125], ["O", 0.8613, 0.8257, 0.6789], ["O", 0.671, 0.7472, 0.9045], ["O", 0.1112, 0.2146, 0.8724], ["O", 0.8397, 0.1241, 0.877], ["O", 0.1349, 0.8363, 0.7115], ["O", 0.8684, 0.256, 0.7861], ["O", 0.3049, 0.1898, 0.9447], ["Si", 0.2922, 0.1921, 0.664], ["O", 0.5397, 0.998, 0.9601], ["Si", 0.9716, 0.1786, 0.8547], ["Al", 0.4939, 0.8327, 0.9414], ["O", 0.3157, 0.1521, 0.6331], ["Si", 0.7683, 0.9405, 0.8242], ["N", 0.3552, 0.2432, 0.7743], ["O", 0.0628, 0.1586, 0.7219], ["O", 0.295, 0.4265, 0.7116], ["O", 0.8827, 0.8063, 0.9395], ["O", 0.8239, 0.0303, 0.7469], ["Si", 0.26, 0.5273, 0.7325], ["Al", 0.5137, 0.8088, 0.7216], ["Al", 0.2444, 0.4286, 0.6756], ["O", 0.3217, 0.5189, 0.7636], ["O", 0.5823, 0.0012, 0.7273], ["O", 0.2668, 0.811, 0.8565], ["O", 0.8231, 0.6158, 0.6367], ["O", 0.519, 0.4506, 0.7365], ["O", 0.0079, 0.5252, 0.633], ["N", 0.6065, 0.2775, 0.9603], ["N", 0.0596, 0.4988, 0.9602], ["Al", 0.0405, 0.3531, 0.8021], ["O", 0.964, 0.5834, 0.698], ["O", 0.6964, 0.2931, 0.8207], ["Si", 0.5063, 0.9748, 0.6688], ["Si", 0.2998, 0.0919, 0.9168], ["Si", 0.5225, 0.0778, 0.7494], ["O", 0.9546, 0.9836, 0.6345], ["O", 0.3315, 0.7144, 0.9602], ["O", 0.1497, 0.9496, 0.9179]]}, "definitions": "The barrier for holes is the channel's valence edge less the insulator's, and that for electrons is the insulator's conduction edge less the channel's. By our own rule, the glass's valence edge passes over one filled level for every 20 anions, which in oxides usually puts it 0.2 to 0.7 eV under the highest, and with nitrogen can put it further. Its conduction edge passes over up to as many empty levels that are spread over fewer than ten atoms.", "run_times": ["r²SCAN and HSE06 on the channel's crystal (4 atoms): 11 s on 16 vCPUs (Intel Xeon).", "melt, quench and vibrations of the glass with PET-MAD, 6 runs (122 atoms): 3,260 to 3,949 s each on 4 vCPUs (AMD EPYC).", "r²SCAN relaxation of the glass in the DFT code, 6 runs (122 atoms): 110 to 464 s each on 16 vCPUs (AMD EPYC, Intel Xeon).", "levels of the glass in the DFT code, once with HSE06 and twice with dielectric-dependent PBE0, 6 runs (122 atoms): 209 to 330 s each on 16 vCPUs (AMD EPYC, Intel Xeon).", "melt and quench of the insulator on the channel with PET-MAD, 10 runs (304 atoms): 671 to 2,157 s each on 16 vCPUs (AMD EPYC, Intel Xeon).", "r²SCAN relaxation of the stack in the DFT code, 10 runs (394 atoms): 447 to 1,573 s each on 16 vCPUs (AMD EPYC, Intel Xeon)."]}